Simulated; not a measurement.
{"formula": "Mg2SbN3", "space_group": "Cmc2_1", "property": "piezoelectric response", "method": {"name": "r²SCAN, from the Berry phases and stresses of strained cells, the Born charges and the vibrations at Γ, at 0 K", "program": "dft", "known_error": "In our tests of r²SCAN on three crystals like wurtzite, d₃₃ was 2 to 20% from the measured one, and a soft crystal's coefficients, or those whose electrons' and atoms' parts largely cancel, can be much further off."}, "notes": ["The coefficients are the independent ones of one domain, in Voigt's notation, with x along a and y in the plane of a and b. e is for a held strain, and d for a free crystal.", "The values leave out spin–orbit coupling.", "The remaining notes are on the crystal's structure and ground state.", "The gap in r²SCAN is typically 20 to 30% too narrow, by our tests."], "values": {"largest_longitudinal_e_C_per_m2": 1.39, "largest_longitudinal_d_pC_per_N": 10.9, "largest_shear_d_pC_per_N": 12.9, "size_of_hydrostatic_d_pC_per_N": 1.6, "largest_longitudinal_g_mV_m_per_N": 97.1, "largest_thickness_coupling_k2_percent": 9.7, "largest_shear_thickness_coupling_k2_percent": 10.9, "largest_clamped_film_e31f_C_per_m2": 1.13, "largest_harvesting_figure_GPa": 12.5, "e_C_per_m2": {"e15": -0.31, "e24": -0.28, "e31": -0.53, "e32": -0.58, "e33": 1.39}, "d_pC_per_N": {"d15": -4.7, "d24": -4.1, "d31": -4.5, "d32": -4.8, "d33": 10.9}, "elastic_constants_GPa": {"C11": 221, "C12": 91.0, "C13": 82.4, "C22": 212, "C23": 77.3, "C33": 196, "C44": 68.3, "C55": 66.0, "C66": 63.1}}, "structure": {"cell": {"a": 10.256, "b": 5.897, "c": 5.357}, "sites": [["Mg", "8b", 0.1703, 0.1622, 0], ["Sb", "4a", 0, 0.3245, 0.4942], ["N", "4a", 0, 0.347, 0.8752], ["N", "8b", 0.1605, 0.1745, 0.3894]], "relaxed_in": "r²SCAN", "starting_structure": "a calculated one from the Materials Project"}, "ground_state": {"method": "r²SCAN", "program": "dft", "energy_above_hull_meV_per_atom": 0, "magnetic_order": "none"}, "notes_on_the_results": {"notes": ["The longitudinal e is largest in size along c, at +1.39 C/m². Of that, −0.43 comes from the electrons with the atoms held, and +1.82 from the atoms' shifts, to which the vibration at 463 cm⁻¹ (69% N and 30% Mg, by kinetic energy) gives +1.24.", "A plate's most nearly longitudinal thickness vibration has a coupling k² of up to 9.7%, with the plate's normal along c. Along it, the static permittivity with the cell held is 10.4, and the stiffness against stretching is 196 GPa. A shear thickness vibration's k² is up to 10.9%, with the normal along (x, y, z) = (0.56, 0.00, 0.83).", "In a film that its substrate holds in the plane, the transverse coefficient e₃₁,f, which is the charge on its faces for a stretch in the plane, is up to 1.13 C/m² in size, with the film's normal along c. The harvesting figure e₃₁,f²/ε is up to 12.5 GPa, with the normal along c, where the film's relative permittivity is 11.5.", "In size, the largest longitudinal d is 10.9 pC/N, along c. The largest voltage coefficient g of a plate with electrodes on its faces, which is d over the free crystal's permittivity, both along its normal, is 97.1 mV m/N, along c. The largest shear coefficient of any cut is 12.9 pC/N in size, with the field along (x, y, z) = (0.00, 0.55, 0.84), and the shear in a plane that contains the field. The hydrostatic coefficient, which is the polarisation that an equal pressure on all sides gives, is 1.6 pC/N in size. For a field along the polar axis, in whichever sense gives the larger result, the least of the three principal strain coefficients is −4.8 pC/N."]}, "run_times": {"this_property": ["r²SCAN DFPT Γ-point phonons, permittivity and Born charges with their ground state (12 atoms, 96 k-points, 384-point k-mesh for the field's response in a reduced basis): 8.9 min on 16 vCPUs (AMD EPYC).", "r²SCAN single point with Berry-phase polarisation, 7 runs (12 atoms, 6×6×6 k-mesh): 64 to 84 s each on 4 vCPUs (Intel Xeon), summing to 9.2 min.", "Together these used 3.0 vCPU-hours."]}}